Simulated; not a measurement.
{"formula": "MoSbOF9", "space_group": "P2_1/c", "property": "effective masses", "method": {"name": "r²SCAN+rVV10 without spin–orbit coupling or phonons, as the bare bands' conductivity masses, averaged over each edge's carriers at 300 K", "program": "The DFT code and BoltzTraP2 26.3.1"}, "notes": ["A carrier's mass is the harmonic mean over directions.", "The distance to the next band is the least at one k-point, among the states within 0.1 eV of the edge.", "A density-of-states mass gives the effective density of states at 300 K, and can lie under the conductivity mass where a band isn't parabolic.", "Values are capped at 50 mₑ. A heavier mass is only rough, and the interpolation's noise can make it far too light.", "Coordinates of k are in the reciprocal axes of the conventional cell.", "The remaining notes are on the crystal's structure and ground state.", "In a wide-gap oxide of Ti, V, Nb, Ta, Mo or W, the gap in r²SCAN+rVV10 is typically 0 to 15% below the measured edge of absorption, by our tests."], "caution": "Some of these results are doubtful; see the notes after them.", "structure": {"cell": {"a": 7.143, "b": 10.259, "c": 11.451, "beta": 126.07}, "sites": [["Mo", "4e", 0.0021, 0.1828, 0.1536], ["Sb", "4e", 0.4014, 0.0181, 0.6844], ["O", "4e", 0.2589, 0.7467, 0.4417], ["F", "4e", 0.0498, 0.5199, 0.3125], ["F", "4e", 0.0346, 0.1377, 0.0123], ["F", "4e", 0.1308, 0.2531, 0.3311], ["F", "4e", 0.1662, 0.1502, 0.6461], ["F", "4e", 0.1869, 0.6109, 0.145], ["F", "4e", 0.2806, 0.0227, 0.489], ["F", "4e", 0.3763, 0.1128, 0.2815], ["F", "4e", 0.3963, 0.6541, 0.7766], ["F", "4e", 0.4835, 0.5154, 0.6207]], "relaxed_in": "r²SCAN+rVV10", "starting_structure": "a measured one from the Crystallography Open Database"}, "values": {"electron_mass_mₑ": 50, "electron_masses_by_direction_mₑ": {"along c": 32, "along b": 35, "normal to the bc plane": "over 50"}, "electron_density_of_states_mass_mₑ": 21, "effective_density_of_conduction_states_at_300_K_per_cm3": 2.4e+21, "conduction_bottom_at": "zone-boundary point k = (0.5, 0, 0)", "distance_to_the_next_conduction_band_eV": 0.0, "hole_mass_mₑ": "over 50", "hole_masses_by_direction_mₑ": {"at 7° from c": "over 50", "along b": "over 50", "at 7° from the normal to the bc plane": "over 50"}, "hole_density_of_states_mass_mₑ": 28, "effective_density_of_valence_states_at_300_K_per_cm3": 3.8e+21, "valence_top_at": "zone-boundary point k = (0.5, 0, 0)", "distance_to_the_next_valence_band_eV": 0.0}, "ground_state": {"method": "r²SCAN+rVV10", "program": "dft", "energy_above_hull_meV_per_atom": 0, "magnetic_order": "none"}, "notes_on_the_results": {"notes": ["Electrons, whose edge lies at the zone-boundary point k = (0.5, 0, 0): 31.8 mₑ along c, 35.1 along b and 6500 normal to the bc plane, with a harmonic mean of 49.9. Their density-of-states mass, with all bands and valleys, is 20.7 mₑ. At the edge's own wavevector, the next band lies 0.06 eV higher. Among the states within 0.1 eV of the edge, that vertical distance falls to zero.", "Holes, whose edge lies at the zone-boundary point k = (0.5, 0, 0): 50 mₑ at 7° from c, 98 along b and 130 at 7° from the normal to the bc plane, with a harmonic mean of 79. Their density-of-states mass, with all bands and valleys, is 28.4 mₑ. At the edge's own wavevector, the next band lies 0.03 eV lower. Among the states within 0.1 eV of the edge, that vertical distance falls to zero.", "HSE06 puts the conduction bottom at Γ, so the electrons' masses may differ from these.", "HSE06 puts the valence top at Γ, so the holes' masses may differ from these.", "A check of the slopes at some points suggests that the interpolation makes the electrons about 8% too light.", "The remaining notes are on the crystal's structure and ground state.", "Its volume ends 9% smaller than in the measured structure from which it began. The calculation leaves out thermal and zero-point expansion."], "on_the_method": {"known_error": "We have no test on bands as narrow as its electrons' and holes', whose masses depend strongly on the functional, and whose real carriers often hop as small polarons."}}, "run_times": {"this_property": ["r²SCAN+rVV10 single point with band energies, 4 runs (48 atoms, 16 k-points): from 23 s (bands at 30 k-points) to 1.7 min (bands at 320 k-points) on 16 vCPUs (AMD EPYC), summing to 4.8 min.", "BoltzTraP2, band interpolation and Boltzmann transport (48 atoms, 18 bands, 96 irreducible k-points): 4 s on 4 vCPUs (Intel Xeon).", "Together these used 77 vCPU-minutes."]}}